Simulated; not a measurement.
{"formula": "Pu2Zr2O7", "space_group": "Fd-3m", "property": "magnetic ground state among collinear orders", "method": {"name": "r²SCAN", "program": "dft", "known_error": "On compounds of Ce, Yb and the actinides in our tests, it told rightly whether a magnet has a net moment or is an antiferromagnet in 29 of 41, and gave moments to 30 of 43 that have no magnetic order."}, "notes": ["The moments are spins alone, and a site's is that within a sphere whose radius is about 0.4 of its atom's shortest bond.", "A label such as O1 counts that element's sites, in the structure's order.", "The values with spin–orbit coupling rest on a further run, with no atom moved and the spins started along c. All the others leave it out. A small change in an actinide's spin doesn't show that the coupling matters little.", "A partly filled 5f shell has several states in r²SCAN, and a calculation can end in one that is up to 0.1 eV per atom above the lowest, with another gap and another ranking of the magnetic orders.", "The moments on plutonium are the spins alone, without the orbital moment, which opposes the spin and is usually as large or larger. The real moments on plutonium, and their order, may be quite different, or they may vanish. With five 5f electrons plutonium's real moment is about 1 μB at most, and with six it is zero, so a larger spin here doesn't mean a larger real moment.", "r²SCAN puts the filled 5f levels of plutonium too high and the empty ones too low, so the real gap may be much wider than r²SCAN's, as it was by 1.5 to 2 eV in our tests of three dioxides.", "With spin–orbit coupling a gap in r²SCAN is usually too narrow, so it needn't be nearer the real one than the gap without."], "caution": "Some of these results are doubtful; see the notes after them.", "values": {"magnetic_order": "ferromagnetic", "kind_of_order_is_decided_in_this_method": true, "net_moment_μB_per_formula_unit": 10.0, "magnetisation_T": 0.77, "site_moments_μB": {"Pu": 4.38, "O1": -0.05}, "with_spin_orbit": {"sizes_of_spin_moments_μB": {"Pu": 4.22}, "net_spin_moment_μB_per_formula_unit": 9.72}, "without_it_on_the_same_k_points": {"sizes_of_spin_moments_μB": {"Pu": 4.38}, "net_spin_moment_μB_per_formula_unit": 10.0}, "list_of_orders": [{"order": "parallel spins", "energy_meV_per_magnetic_atom": 0}, {"order": "spins opposed in 1/4 of the Pu–Pu pairs at 3.77 Å and half at 6.53 Å", "energy_meV_per_magnetic_atom": 5.9}, {"order": "spins opposed in 1/3 of the Pu–Pu pairs at 3.77 Å and 2/3 at 6.53 Å", "energy_meV_per_magnetic_atom": 7.9}, {"order": "spins opposed in 2/3 of the Pu–Pu pairs at 3.77 Å and 1/3 at 6.53 Å", "energy_meV_per_magnetic_atom": 15.8}]}, "structure": {"origin_choice": 2, "cell": {"a": 10.669}, "sites": [["Pu", "16c", 0, 0, 0], ["Zr", "16d", 0.5, 0.5, 0.5], ["O", "8a", 0.125, 0.125, 0.125], ["O", "48f", 0.4148, 0.125, 0.125]], "relaxed_in": "r²SCAN", "starting_structure": "a guess, made by putting other elements into another crystal's structure, and relaxing or resizing it with learned potentials"}, "ground_state": {"method": "r²SCAN", "program": "dft", "energy_above_hull_meV_per_atom": 0}, "notes_on_the_results": {"notes": ["By their coarse meshes of k-points, the list's energies can be several meV off.", "This is the lowest state found from five collinear starts. The list's distances and energies, per Pu, are from rougher runs with fewer k-points, on the structure relaxed from parallel spins. With the full k-points, and relaxed only where that promised a gain, the best other state lies 5.9 meV per Pu higher. The list leaves out further states, from +15.8 up."]}}